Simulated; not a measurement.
{"formula": "C13H16N2O9", "space_group": "P2_1", "property": "band gap", "method": {"name": "HSE06, without phonons or spin–orbit coupling, but for the values that name the coupling", "program": "dft", "known_error": "In our tests on crystals of molecules or rare-gas atoms, HSE06's gap was 2 to 4.6 eV narrower than our G₀W₀'s and 3.8 narrower than one measured band gap, though 0.3 above one edge of absorption."}, "notes": ["Coordinates of k are in the reciprocal axes of the conventional cell."], "structure": {"cell": {"a": 9.38, "b": 7.801, "c": 9.771, "beta": 107.28}, "sites": [["C", "2a", 0.0287, 0, 0.1885], ["C", "2a", 0.0618, 0.0292, 0.7998], ["C", "2a", 0.0845, 0.2192, 0.8353], ["C", "2a", 0.1007, 0.4881, 0.2794], ["C", "2a", 0.1503, 0.5398, 0.4379], ["C", "2a", 0.1877, 0.752, 0.2745], ["C", "2a", 0.2042, 0.727, 0.4341], ["C", "2a", 0.2216, 0.286, 0.9016], ["C", "2a", 0.2399, 0.4663, 0.9253], ["C", "2a", 0.2436, 0.2839, 0.5597], ["C", "2a", 0.381, 0.1869, 0.6368], ["C", "2a", 0.3828, 0.7582, 0.6571], ["C", "2a", 0.455, 0.2672, 0.2659], ["H", "2a", 0.0629, 0.5291, 0.4893], ["H", "2a", 0.117, 0.6929, 0.8915], ["H", "2a", 0.131, 0.9959, 0.731], ["H", "2a", 0.1209, 0.353, 0.2638], ["H", "2a", 0.1352, 0.8152, 0.4731], ["H", "2a", 0.2132, 0.9362, 0.9719], ["H", "2a", 0.2693, 0.8375, 0.2519], ["H", "2a", 0.3188, 0.204, 0.9339], ["H", "2a", 0.3522, 0.0869, 0.7014], ["H", "2a", 0.3858, 0.7617, 0.023], ["H", "2a", 0.4276, 0.1279, 0.558], ["H", "2a", 0.3912, 0.3099, 0.3358], ["H", "2a", 0.4161, 0.1393, 0.226], ["H", "2a", 0.4366, 0.3535, 0.1747], ["H", "2a", 0.4659, 0.2713, 0.7039], ["H", "2a", 0.4766, 0.9336, 0.0358], ["O", "2a", 0.1035, 0.929, 0.9265], ["O", "2a", 0.1165, 0.234, 0.5374], ["O", "2a", 0.1387, 0.0907, 0.2334], ["O", "2a", 0.1959, 0.5891, 0.2188], ["O", "2a", 0.2768, 0.4379, 0.5143], ["O", "2a", 0.2823, 0.7579, 0.7114], ["O", "2a", 0.3568, 0.7498, 0.5132], ["O", "2a", 0.3619, 0.5386, 0.9815], ["O", "2a", 0.3902, 0.881, 0.0561], ["N", "2a", 0.0375, 0.8232, 0.2048], ["N", "2a", 0.1111, 0.5619, 0.8787]], "relaxed_in": "r²SCAN+rVV10", "starting_structure": "a measured one from the Crystallography Open Database"}, "values": {"band_gap_eV": 4.77, "gap_type": "direct", "valence_top_at": "zone-boundary point k = (0.5, 0, 0)", "conduction_bottom_at": "zone-boundary point k = (0.5, 0, 0)", "least_direct_gap_eV": 4.77, "band_gap_with_spin_orbit_eV": 4.77}, "ground_state": {"method": "r²SCAN+rVV10", "program": "dft", "energy_above_hull_meV_per_atom": 203, "band_gap_eV": 3.87, "magnetic_order": "none"}, "notes_on_the_results": {"notes": ["Spin–orbit coupling doesn't change the gap in r²SCAN on this structure, and so is taken not to change HSE06's."]}, "run_times": {"this_property": ["HSE06 single point with band energies (80 atoms, 8 k-points, bands at 4 k-points): 61 s on 16 vCPUs (Intel Xeon).", "r²SCAN single point, 2 runs (80 atoms): 24 s (18 k-points) and 44 s (60 k-points) on 16 vCPUs (Intel Xeon).", "r²SCAN single point with band energies, 2 runs (80 atoms, 18 k-points): 37 s (bands at 19 k-points) and 82 s (bands at 69 k-points) on 16 vCPUs (Intel Xeon).", "r²SCAN+SOC single point with band energies (80 atoms, 18 k-points, with a search for the band edges over many further k-points): 6.4 min on 16 vCPUs (Intel Xeon).", "Together these used 2.8 vCPU-hours.", "Of these, the runs added for a study of the band edges with spin–orbit coupling (methods run: r²SCAN, r²SCAN+SOC) used 2.5 vCPU-hours.", "A calculation may also rest on runs that weren't added for it."]}}